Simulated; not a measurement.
{"formula": "DyFe2Ge2", "space_group": "I4/mmm", "property": "surface energy and work function", "of": {"face": "(0 0 1)", "terminations": ["Dy, with Ge at 1.24 Å beneath it as cut", "Ge, with 2 Fe at 1.48 Å beneath it as cut"]}, "method": {"name": "r²SCAN on a slab", "program": "our DFT code", "known_error": "In our r²SCAN tests on four faces of Fe and Ni, work functions were 0.25 to 1.0 eV too low, and Fe's mean surface energy matched measurement; other magnets' are untested."}, "notes": ["The slab was started in the crystal's magnetic order, and no other was tried at the face.", "The surface stress is rough: in our test on one face of a metal, it went from 0.8 to 1.9 N/m with the mesh and the thickness.", "The moments are sizes, for each element's outermost atoms, however deep those lie. Each is within a sphere whose radius is about 0.4 of its atom's shortest bond, so a change in that bond at the face changes the value by that alone.", "The cut breaks 26.2 Dy–Fe (3.35 Å), 26.2 Dy–Ge (3.03 Å) and 6.5 Ge–Ge (2.48 Å) bonds per nm², for the two new faces together.", "The slab's two sides differ, so its energy and stress are their means, and any pair of numbers is in the order of the terminations.", "The slab is bare and stoichiometric. A learned potential (PET-OMat) chose its cut and starting positions, from which r²SCAN relaxed it, with its middle held. A reconstruction may have been missed, and no other thickness was tried.", "The remaining notes are on the crystal's structure and ground state.", "Dy is calculated as trivalent, with its 4f electrons held in the core, so their moment and levels are left out. Its PAW file is pslibrary's, regenerated with an added f projector that was set by agreement with VASP.", "r²SCAN can give a metal moments that are too large, or that the real one lacks, and can choose the wrong order."], "values": {"mean_surface_energy_J_per_m2": 1.68, "work_function_eV": [2.54, 4.59], "mean_tensile_surface_stress_averaged_over_directions_N_per_m": 0.0, "outer_atoms_move_out_from_slab_middle_A": [{"Dy": -0.38}, {"Ge": -0.15}], "moment_within_spheres_of_topmost_atoms_μB": [{"Fe": 2.83}, {"Fe": 2.53}], "their_moment_within_spheres_in_the_crystal_μB": [{"Fe": 2.76}, {"Fe": 2.76}]}, "structure": {"cell": {"a": 3.91, "c": 10.864}, "sites": [["Dy", "2a", 0, 0, 0], ["Fe", "4d", 0, 0.5, 0.25], ["Ge", "4e", 0, 0, 0.386]], "relaxed_in": "r²SCAN", "starting_structure": "a measured one from the Crystallography Open Database", "slab": {"atoms": 10, "thickness_A": 10.9, "surface_cell": {"a": 3.91, "b": 3.91, "gamma": 90.0}}}, "ground_state": {"method": "r²SCAN", "program": "our DFT code", "energy_above_hull_meV_per_atom": 0, "magnetic_order_without_4f_moments": "ferromagnetic"}, "notes_on_the_results": {"notes": ["Another cut of this face gives 1.64 J/m²."]}, "run_times": {"this_property": ["The learned potential PET-OMat, first guess at the structure, which DFT may not use (5 atoms): 9 s on 4 vCPUs (Intel Xeon).", "The learned potential PET-OMat, screening and relaxations of candidate slabs, 3 runs (at most 96 atoms): from 24 s (1 face) to 2.4 min (12 faces) on 16 vCPUs, summing to 3.4 min.", "Our DFT code, r²SCAN relaxation in a fixed cell, 5 runs (spin-polarised, cell with vacuum, 5 steps): from 14 s (10 atoms, 100 k-points) to 4.3 min (15 atoms, 60 k-points) on 16 vCPUs, summing to 10 min.", "Our DFT code, r²SCAN single point, 7 runs (spin-polarised): from 28 s (5 atoms, 3,528 k-points) to 5.2 min (15 atoms, 196 k-points, cell with vacuum) on 16 vCPUs, summing to 13 min.", "Our DFT code, r²SCAN single point, 3 runs (spin-polarised): from 75 s (5 atoms, 2,352 k-points) to 2.6 min (5 atoms, 2,450 k-points) on 4 vCPUs (Intel Xeon), summing to 5.4 min.", "Together these used 7.5 vCPU-hours.", "These runs were for 5 cuts of its faces together."]}}